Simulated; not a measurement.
{"formula": "MgVRh2", "space_group": "Fm-3m", "property": "magnetocrystalline anisotropy and orbital moments", "method": {"name": "r²SCAN with spin–orbit coupling, in the projected form, by second variation, summed by tetrahedra", "program": "dft", "known_error": "On 20 ferromagnetic metals in our tests, given their measured structures and orders, it had the measured easy direction for 16 and the anisotropy constant within a factor of two for 10, but another order can reverse its sign. r²SCAN has no unique form for spins that can tilt. On 60 random magnets with small cells, in the DFT code but with smearing, older PAW data and coarser k-meshes, the spin–orbit part in its multicollinear form, which we trust less, differed from the projected form's by a median of 21%, and had the other sign for 6. In the projected form, second variation came within 10% of self-consistent runs for 56 of the 58 of those that had both."}, "notes": ["The anisotropy is for 0 K, and includes the dipolar energy. We haven't tested the orbital moments against measurements.", "The remaining notes are on the crystal's structure and ground state.", "r²SCAN can give a metal moments that are too large, or that the real one lacks, and can choose the wrong order."], "caution": "The crystal's structure or ground state is in some doubt; see the notes after the results.", "structure": {"cell": {"a": 6.082}, "sites": [["Mg", "4a", 0, 0, 0], ["V", "4b", 0.5, 0.5, 0.5], ["Rh", "8c", 0.25, 0.25, 0.25]], "relaxed_in": "r²SCAN", "starting_structure": "a calculated one from the Materials Project"}, "values": {"anisotropy_constant_MJ_per_m3": -0.85, "anisotropy_energy_meV_per_magnetic_atom": -0.3, "easy_plane_at_right_angles_to": "c", "direction_is_clear_of_the_k_point_error": true, "orbital_moments_μB": {"spins along c": {"V": -0.012}, "spins along a": {"V": 0.007}}}, "ground_state": {"method": "r²SCAN", "program": "dft", "energy_above_hull_meV_per_atom": 63, "magnetic_order": "antiferromagnetic"}, "notes_on_the_results": {"notes": ["In the calculated order, spins are opposed in 2/3 of the V–V pairs at 4.30 Å and in 1/3 at 6.08 Å. The real crystal's pattern can be another.", "Spin–orbit coupling is added to the collinear state by second variation. In r²SCAN the spin moments within atomic spheres are V ±1.14 μB.", "The spins lie in the plane at right angles to c. Along c they cost 0.299 meV per magnetic atom more, so K = −0.85 MJ/m³, to within about 0.03 from the k-points and how they are summed. The order has less symmetry than the crystal, and this is for the domain whose spins are reversed by the shortest step along c and kept by that along a.", "In meV per magnetic atom, the energy along a less that along c is made of −0.305 from spin–orbit coupling in second variation with smearing, +0.005 from removing the smearing and +0.002 from the dipolar fields between the atoms (without a sample's shape). Half the change in each element's spin–orbit energy is Mg +0.000, V +0.101, Rh −0.401. That splits what two elements cause together equally between them, and would add up to the first part if second order were exact.", "Orbital moments are means over a site's atoms, projected on orthogonalised (Löwdin) atomic orbitals, in second variation, and positive where parallel to the atom's spin.", "The dipolar part is summed over the spin density of the run without spin–orbit coupling. It leaves out each atom's field on itself, taking an atom to be all the points that lie nearest to it.", "In its projected form, r²SCAN sees the spin density only along the direction that is being tested, so a tilt of the spins away from that direction has no exchange field.", "The finest k-mesh has 1,728 points. The directions' energies are summed on it by tetrahedra, which have no smearing but converge more slowly with the k-mesh. The density, the spin and orbital moments and the elements' shares have a Gaussian smearing of 0.1 eV. The PAW data and the cutoff, of 495 eV, are the defaults of the DFT code.", "The remaining notes are on the crystal's structure and ground state.", "A non-collinear magnetic order, of which none was calculated, is likely to be lower.", "In its magnetic order, a distortion strains the crystal by up to 1.5%, which is averaged out in the structure that is given."]}, "run_times": {"this_property": ["r²SCAN single point (16 atoms, 6×6×6 k-mesh, spin-polarised): 75 s on 4 vCPUs (Intel Xeon).", "NumPy and SciPy, dipolar sum over the spin density: 16 s on 4 vCPUs (Intel Xeon).", "r²SCAN single point with force-theorem magnetic anisotropy, continued from the converged state (16 atoms, 6×6×6 k-mesh, 12×12×12 k-mesh for the non-self-consistent bands, spin-polarised): 12 min on 4 vCPUs (Intel Xeon).", "Together these used 55 vCPU-minutes."]}}